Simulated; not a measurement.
{"formula": "RuMo2Se4", "space_group": "P-1", "property": "self-trapping of a carrier as a small polaron", "of": {"carrier": "electron"}, "method": {"name": "r²SCAN supercell at one k-point, searched from several distortions in PBEsol, with the carrier's self-interaction avoided by taking its energy from an orbital of the distorted, neutral cell and its forces from a run with a twentieth of it", "program": "VASP 6.6.1, with our DFT code for the permittivities", "known_error": "In 34 cases in oxides and halides, of which only three were free holes, it agreed with measurement on whether a carrier traps itself."}, "notes": ["A starting distortion around a single atom was calculated for Ru and Mo, and for no other element.", "Only a few of the crystal's bonds and sites were distorted, so a trap elsewhere isn't ruled out."], "structure": {"cell": {"a": 6.705, "b": 6.709, "c": 6.814, "alpha": 92.14, "beta": 94.38, "gamma": 94.02}, "sites": [["Ru", "2i", 0.0504, 0.4108, 0.238], ["Mo", "2i", 0.0845, 0.7625, 0.448], ["Mo", "2i", 0.2633, 0.4589, 0.5906], ["Se", "2i", 0.1222, 0.285, 0.8825], ["Se", "2i", 0.2304, 0.1311, 0.3809], ["Se", "2i", 0.2769, 0.7873, 0.7835], ["Se", "2i", 0.3705, 0.6265, 0.2716]], "relaxed_in": "r²SCAN", "starting_structure": "a calculated one from the Materials Project"}, "values": {"trapping_energy_eV": 0.0}, "ground_state": {"method": "r²SCAN", "program": "our DFT code", "energy_above_hull_meV_per_atom": 0, "magnetic_order": "none"}, "notes_on_the_results": {"notes": ["The supercell has 56 atoms, and its images lie 10.9 Å apart. In that cell, at one mean-value k-point, away from Γ, VASP relaxed five starting distortions with PBEsol, in which none bound the electron, and then the likeliest of them with r²SCAN. In r²SCAN, at that k-point, the undistorted cell's lowest empty orbital is 43% on Ru, 41% on Mo and 16% on Se, counting only what lies within spheres about the atoms, which would miss much of it if it is s-like.", "No self-trapped electron was found. From the likeliest starting structure it spread too far to count as localised in both functionals, even when the forces that it exerts on the atoms were artificially increased. So the trapping energy is given as 0. A large polaron, wider than the cell, isn't ruled out.", "The remaining notes are on the crystal's structure and ground state.", "At its size, the gap in r²SCAN is typically 20 to 40% too narrow, by our tests, and can be under half the real one."]}, "run_times": {"this_property": ["Our DFT code, r²SCAN single point (14 atoms, 36 k-points): 13 s on 4 vCPUs (AMD EPYC).", "Our DFT code, r²SCAN DFPT Γ-point phonons, permittivity and Born charges with their ground state (14 atoms, 128 k-points, further k-points of its own for the field's response): 6.6 min on 16 vCPUs (AMD EPYC)."]}}